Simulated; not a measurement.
{"material": "amorphous Si₀.₉Sc₀.₁O₁.₉₅ on 4H-SiC", "family": "amorphous insulators on GaN and silicon carbide", "design": {"channel": "4H-SiC", "host": "Si", "guest": "Sc", "share": 0.1, "nitrogen": 0}, "what": "one periodic stack of amorphous Si₀.₉Sc₀.₁O₁.₉₅ and 4H-SiC(0001), with two interfaces", "formula": "Sc4C120H24O84Si153", "method": "Quenched from the melt with the learned potential PET-MAD, and partly relaxed in r²SCAN with the channel's inner planes held. The barriers use this stack's line-up, HSE06 edges for the channel, and dielectric-dependent PBE0 edges for the vibrating glass. The channel is two mirrored halves, whose backs are capped with hydrogen and face each other across a gap.", "check_against_measurements": {"summary": "Barriers for holes were compared with 18 photoemission values from three groups, mostly of simple oxides on GaN. A change of insulator within one group's values was 0.63 eV off, against 1.03 eV for predicting no change, but among the metal oxides alone it was hardly better than predicting no change. Barriers for electrons failed the same check (1.6 eV off, no better than no change), and oxynitrides, the interface's own dipole and the other properties are unchecked.", "properties": {"barrier for holes": {"bar": "missed, with an error in a change of 0.63 eV, where 0.5 was allowed and predicting no change gives 1.03", "least_change_taken_as_resolved": "0.65 eV"}}, "failed": {"barrier for electrons": "an error in a change of 1.63 eV, against a bar of 0.50 and 1.60 for predicting no change"}}, "known_limit": "Against 12 measured cases on GaN and SiC, ten of this method's conduction edges were within about 0.8 eV, as often high as low. MgO's was about 3 eV too low, and that of an oxide of Al and Ti 1.5 eV too high. So a change in the barrier for electrons between insulators was no better than predicting none.", "caveats": ["By our own rule, a cell is partly crystallised if its cations' strongest Bragg peak is over half a perfect crystal's. Glassy ones have 0.15 to 0.4 of it, and some lie between.", "The hybrid's gaps of these glasses can miss those of real films by about 2 eV either way. Silica's is 9.9 eV against a measured 8.9 (Afanas'ev and Stesmans, 2000), and MgO's barriers on GaN are 2.3 eV for holes and 0.1 for electrons, against a measured 1.2 and 2.8 (Supardan and colleagues, 2019)."], "against_photoemission": "This very pair wasn't compared. In the check's SiO₂ on 4H-SiC, the insulator's conduction edge over the channel's valence edge is 0.13 eV above one group's measured value, and the barrier for holes is 0.88 eV above one group's measured value. This design may miss by another amount.", "quench_ps": 13.8, "partly_crystallised": false, "strongest_bragg_peak_of_the_cations": 0.223, "barriers_ev": {"electrons": 3.074, "holes": 2.914}, "r2scan_gap_at_one_k_point_ev": 1.022, "largest_force_left_ev_angstrom": 0.114, "structure_from_learned_potential": {"lattice_angstrom": [[9.228, 5.328, 0.0], [-9.228, 5.328, 0.0], [0.0, 0.0, 45.067]], "sites_fractional": [["Si", 0.0002, 0.5009, 0.6087], ["Si", 0.1693, 0.8355, 0.6073], ["Si", 0.9971, 0.0048, 0.6091], ["Si", 0.1624, 0.329, 0.6093], ["Si", 0.3302, 0.6674, 0.6073], ["Si", 0.3347, 0.1703, 0.6072], ["Si", 0.492, 0.5034, 0.6095], ["Si", 0.6663, 0.8355, 0.6095], ["Si", 0.4989, 0.9988, 0.6065], ["Si", 0.6606, 0.3323, 0.6087], ["Si", 0.8337, 0.6658, 0.6096], ["Si", 0.8309, 0.1699, 0.6078], ["C", 0.1648, 0.6676, 0.5933], ["C", 0.3337, 0.0032, 0.5933], ["C", 0.1655, 0.1661, 0.5943], ["C", 0.3267, 0.4985, 0.5947], ["C", 0.5001, 0.8321, 0.5936], ["C", 0.4991, 0.3392, 0.5944], ["C", 0.6653, 0.6669, 0.5961], ["C", 0.8308, 0.001, 0.5945], ["C", 0.663, 0.1681, 0.594], ["C", 0.8301, 0.4984, 0.5951], ["C", 0.9993, 0.8359, 0.5961], ["C", 0.0004, 0.334, 0.5941], ["Si", 0.1662, 0.6665, 0.552], ["Si", 0.3333, 0.0006, 0.5518], ["Si", 0.1661, 0.1664, 0.5523], ["Si", 0.3317, 0.4994, 0.5525], ["Si", 0.5004, 0.833, 0.552], ["Si", 0.5003, 0.3349, 0.5523], ["Si", 0.6662, 0.6665, 0.5531], ["Si", 0.8327, 1.0, 0.5525], ["Si", 0.6661, 0.1672, 0.5522], ["Si", 0.8324, 0.4994, 0.5528], ["Si", 0.9997, 0.8339, 0.5529], ["Si", 0.0006, 0.3336, 0.5525], ["C", 0.1667, 0.5, 0.5384], ["C", 0.3333, 0.8333, 0.5384], ["C", 0.1667, 1.0, 0.5384], ["C", 0.3333, 0.3333, 0.5384], ["C", 0.5, 0.6667, 0.5384], ["C", 0.5, 0.1667, 0.5384], ["C", 0.6667, 0.5, 0.5384], ["C", 0.8333, 0.8333, 0.5384], ["C", 0.6667, 1.0, 0.5384], ["C", 0.8333, 0.3333, 0.5384], ["C", 0.0, 0.6667, 0.5384], ["C", 0.0, 0.1667, 0.5384], ["Si", 0.1667, 0.5, 0.4963], ["Si", 0.3333, 0.8333, 0.4963], ["Si", 0.1667, 1.0, 0.4963], ["Si", 0.3333, 0.3333, 0.4963], ["Si", 0.5, 0.6667, 0.4963], ["Si", 0.5, 0.1667, 0.4963], ["Si", 0.6667, 0.5, 0.4963], ["Si", 0.8333, 0.8333, 0.4963], ["Si", 0.6667, 1.0, 0.4963], ["Si", 0.8333, 0.3333, 0.4963], ["Si", 0.0, 0.6667, 0.4963], ["Si", 0.0, 0.1667, 0.4963], ["C", 0.1667, 0.6667, 0.4823], ["C", 0.3333, 0.0, 0.4823], ["C", 0.1667, 0.1667, 0.4823], ["C", 0.3333, 0.5, 0.4823], ["C", 0.5, 0.8333, 0.4823], ["C", 0.5, 0.3333, 0.4823], ["C", 0.6667, 0.6667, 0.4823], ["C", 0.8333, 0.0, 0.4823], ["C", 0.6667, 0.1667, 0.4823], ["C", 0.8333, 0.5, 0.4823], ["C", 0.0, 0.8333, 0.4823], ["C", 0.0, 0.3333, 0.4823], ["Si", 0.1667, 0.6667, 0.4405], ["Si", 0.3333, 0.0, 0.4405], ["Si", 0.1667, 0.1667, 0.4405], ["Si", 0.3333, 0.5, 0.4405], ["Si", 0.5, 0.8333, 0.4405], ["Si", 0.5, 0.3333, 0.4405], ["Si", 0.6667, 0.6667, 0.4405], ["Si", 0.8333, 0.0, 0.4405], ["Si", 0.6667, 0.1667, 0.4405], ["Si", 0.8333, 0.5, 0.4405], ["Si", 0.0, 0.8333, 0.4405], ["Si", 0.0, 0.3333, 0.4405], ["C", 1.0, 0.5, 0.4266], ["C", 0.1667, 0.8333, 0.4266], ["C", 0.0, 0.0, 0.4266], ["C", 0.1667, 0.3333, 0.4266], ["C", 0.3333, 0.6667, 0.4266], ["C", 0.3333, 0.1667, 0.4266], ["C", 0.5, 0.5, 0.4266], ["C", 0.6667, 0.8333, 0.4266], ["C", 0.5, 1.0, 0.4266], ["C", 0.6667, 0.3333, 0.4266], ["C", 0.8333, 0.6667, 0.4266], ["C", 0.8333, 0.1667, 0.4266], ["Si", 1.0, 0.5, 0.3846], ["Si", 0.1667, 0.8333, 0.3846], ["Si", 0.0, 0.0, 0.3846], ["Si", 0.1667, 0.3333, 0.3846], ["Si", 0.3333, 0.6667, 0.3846], ["Si", 0.3333, 0.1667, 0.3846], ["Si", 0.5, 0.5, 0.3846], ["Si", 0.6667, 0.8333, 0.3846], ["Si", 0.5, 1.0, 0.3846], ["Si", 0.6667, 0.3333, 0.3846], ["Si", 0.8333, 0.6667, 0.3846], ["Si", 0.8333, 0.1667, 0.3846], ["C", 0.1667, 0.6667, 0.3706], ["C", 0.3333, 0.0, 0.3706], ["C", 0.1667, 0.1667, 0.3706], ["C", 0.3333, 0.5, 0.3706], ["C", 0.5, 0.8333, 0.3706], ["C", 0.5, 0.3333, 0.3706], ["C", 0.6667, 0.6667, 0.3706], ["C", 0.8333, 0.0, 0.3706], ["C", 0.6667, 0.1667, 0.3706], ["C", 0.8333, 0.5, 0.3706], ["C", 0.0, 0.8333, 0.3706], ["C", 0.0, 0.3333, 0.3706], ["H", 0.1667, 0.6667, 0.3469], ["H", 0.3333, 0.0, 0.3469], ["H", 0.1667, 0.1667, 0.3469], ["H", 0.3333, 0.5, 0.3469], ["H", 0.5, 0.8333, 0.3469], ["H", 0.5, 0.3333, 0.3469], ["H", 0.6667, 0.6667, 0.3469], ["H", 0.8333, 0.0, 0.3469], ["H", 0.6667, 0.1667, 0.3469], ["H", 0.8333, 0.5, 0.3469], ["H", 0.0, 0.8333, 0.3469], ["H", 0.0, 0.3333, 0.3469], ["Si", 0.0085, 0.5028, 0.0004], ["Si", 0.171, 0.8284, 0.9985], ["Si", 0.9966, 0.0064, 0.0003], ["Si", 0.1723, 0.3309, 0.9985], ["Si", 0.3348, 0.6681, 0.0005], ["Si", 0.3334, 0.1617, 0.9997], ["Si", 0.499, 0.4971, 0.9994], ["Si", 0.6684, 0.8407, 0.0009], ["Si", 0.5002, 0.0105, 0.9974], ["Si", 0.6682, 0.3443, 0.9995], ["Si", 0.8356, 0.6686, 0.0074], ["Si", 0.8338, 0.1751, 0.0013], ["C", 0.1691, 0.6671, 0.0154], ["C", 0.3314, 0.9956, 0.014], ["C", 0.1672, 0.1652, 0.0138], ["C", 0.336, 0.5009, 0.0132], ["C", 0.5009, 0.8392, 0.0126], ["C", 0.4994, 0.3338, 0.0143], ["C", 0.667, 0.6682, 0.0133], ["C", 0.8324, 0.0054, 0.0153], ["C", 0.6661, 0.1744, 0.0134], ["C", 0.8395, 0.503, 0.0142], ["C", 0.0036, 0.8373, 0.0118], ["C", 0.0063, 0.336, 0.0137], ["Si", 0.1677, 0.667, 0.0564], ["Si", 0.3333, 0.9988, 0.0555], ["Si", 0.1668, 0.1668, 0.0557], ["Si", 0.3331, 0.4994, 0.0555], ["Si", 0.4998, 0.8353, 0.0552], ["Si", 0.4994, 0.3327, 0.0558], ["Si", 0.666, 0.6666, 0.0565], ["Si", 0.8332, 0.0017, 0.0565], ["Si", 0.6655, 0.1677, 0.0555], ["Si", 0.8343, 0.4996, 0.0567], ["Si", 0.0018, 0.8349, 0.0561], ["Si", 0.002, 0.334, 0.0557], ["C", 0.1667, 0.5, 0.0697], ["C", 0.3333, 0.8333, 0.0697], ["C", 0.1667, 1.0, 0.0697], ["C", 0.3333, 0.3333, 0.0697], ["C", 0.5, 0.6667, 0.0697], ["C", 0.5, 0.1667, 0.0697], ["C", 0.6667, 0.5, 0.0697], ["C", 0.8333, 0.8333, 0.0697], ["C", 0.6667, 1.0, 0.0697], ["C", 0.8333, 0.3333, 0.0697], ["C", 0.0, 0.6667, 0.0697], ["C", 0.0, 0.1667, 0.0697], ["Si", 0.1667, 0.5, 0.1117], ["Si", 0.3333, 0.8333, 0.1117], ["Si", 0.1667, 1.0, 0.1117], ["Si", 0.3333, 0.3333, 0.1117], ["Si", 0.5, 0.6667, 0.1117], ["Si", 0.5, 0.1667, 0.1117], ["Si", 0.6667, 0.5, 0.1117], ["Si", 0.8333, 0.8333, 0.1117], ["Si", 0.6667, 1.0, 0.1117], ["Si", 0.8333, 0.3333, 0.1117], ["Si", 0.0, 0.6667, 0.1117], ["Si", 0.0, 0.1667, 0.1117], ["C", 0.1667, 0.6667, 0.1257], ["C", 0.3333, 0.0, 0.1257], ["C", 0.1667, 0.1667, 0.1257], ["C", 0.3333, 0.5, 0.1257], ["C", 0.5, 0.8333, 0.1257], ["C", 0.5, 0.3333, 0.1257], ["C", 0.6667, 0.6667, 0.1257], ["C", 0.8333, 0.0, 0.1257], ["C", 0.6667, 0.1667, 0.1257], ["C", 0.8333, 0.5, 0.1257], ["C", 0.0, 0.8333, 0.1257], ["C", 0.0, 0.3333, 0.1257], ["Si", 0.1667, 0.6667, 0.1676], ["Si", 0.3333, 0.0, 0.1676], ["Si", 0.1667, 0.1667, 0.1676], ["Si", 0.3333, 0.5, 0.1676], ["Si", 0.5, 0.8333, 0.1676], ["Si", 0.5, 0.3333, 0.1676], ["Si", 0.6667, 0.6667, 0.1676], ["Si", 0.8333, 0.0, 0.1676], ["Si", 0.6667, 0.1667, 0.1676], ["Si", 0.8333, 0.5, 0.1676], ["Si", 0.0, 0.8333, 0.1676], ["Si", 0.0, 0.3333, 0.1676], ["C", 1.0, 0.5, 0.1815], ["C", 0.1667, 0.8333, 0.1815], ["C", 0.0, 0.0, 0.1815], ["C", 0.1667, 0.3333, 0.1815], ["C", 0.3333, 0.6667, 0.1815], ["C", 0.3333, 0.1667, 0.1815], ["C", 0.5, 0.5, 0.1815], ["C", 0.6667, 0.8333, 0.1815], ["C", 0.5, 1.0, 0.1815], ["C", 0.6667, 0.3333, 0.1815], ["C", 0.8333, 0.6667, 0.1815], ["C", 0.8333, 0.1667, 0.1815], ["Si", 1.0, 0.5, 0.2235], ["Si", 0.1667, 0.8333, 0.2235], ["Si", 0.0, 0.0, 0.2235], ["Si", 0.1667, 0.3333, 0.2235], ["Si", 0.3333, 0.6667, 0.2235], ["Si", 0.3333, 0.1667, 0.2235], ["Si", 0.5, 0.5, 0.2235], ["Si", 0.6667, 0.8333, 0.2235], ["Si", 0.5, 1.0, 0.2235], ["Si", 0.6667, 0.3333, 0.2235], ["Si", 0.8333, 0.6667, 0.2235], ["Si", 0.8333, 0.1667, 0.2235], ["C", 0.1667, 0.6667, 0.2375], ["C", 0.3333, 0.0, 0.2375], ["C", 0.1667, 0.1667, 0.2375], ["C", 0.3333, 0.5, 0.2375], ["C", 0.5, 0.8333, 0.2375], ["C", 0.5, 0.3333, 0.2375], ["C", 0.6667, 0.6667, 0.2375], ["C", 0.8333, 0.0, 0.2375], ["C", 0.6667, 0.1667, 0.2375], ["C", 0.8333, 0.5, 0.2375], ["C", 0.0, 0.8333, 0.2375], ["C", 0.0, 0.3333, 0.2375], ["H", 0.1667, 0.6667, 0.2612], ["H", 0.3333, 0.0, 0.2612], ["H", 0.1667, 0.1667, 0.2612], ["H", 0.3333, 0.5, 0.2612], ["H", 0.5, 0.8333, 0.2612], ["H", 0.5, 0.3333, 0.2612], ["H", 0.6667, 0.6667, 0.2612], ["H", 0.8333, 0.0, 0.2612], ["H", 0.6667, 0.1667, 0.2612], ["H", 0.8333, 0.5, 0.2612], ["H", 0.0, 0.8333, 0.2612], ["H", 0.0, 0.3333, 0.2612], ["Si", 0.173, 0.65, 0.9485], ["Si", 0.6593, 0.2141, 0.8889], ["O", 0.2529, 0.9672, 0.7269], ["O", 0.8007, 0.7852, 0.6914], ["Si", 0.8231, 0.9359, 0.9439], ["Si", 0.2673, 0.46, 0.739], ["O", 0.3483, 0.9466, 0.814], ["O", 0.6373, 0.5016, 0.7467], ["O", 0.5, 0.0387, 0.9619], ["Si", 0.4783, 0.3817, 0.7562], ["O", 0.3631, 0.623, 0.8701], ["Si", 0.5857, 0.4317, 0.941], ["O", 0.729, 0.5575, 0.8277], ["O", 0.1824, 0.6178, 0.9139], ["O", 0.063, 0.8277, 0.8966], ["O", 0.2485, 0.5898, 0.7549], ["O", 0.2243, 0.1314, 0.8085], ["O", 0.3168, 0.6612, 0.9645], ["Si", 0.071, 0.1647, 0.6681], ["O", 0.5304, 0.0882, 0.907], ["Sc", 0.8024, 0.7829, 0.8237], ["O", 0.851, 0.7284, 0.7822], ["O", 0.0201, 0.2957, 0.9216], ["O", 0.1124, 0.3116, 0.744], ["O", 0.1517, 0.2575, 0.848], ["O", 0.7141, 0.2164, 0.6989], ["O", 0.0641, 0.7938, 0.8383], ["O", 0.1984, 0.838, 0.643], ["O", 0.9939, 0.0251, 0.6455], ["Si", 0.1701, 0.0076, 0.8993], ["O", 0.1596, 0.3055, 0.646], ["O", 0.6119, 0.7615, 0.8934], ["O", 0.9978, 0.5008, 0.6441], ["O", 0.5247, 0.0184, 0.734], ["Si", 0.6863, 0.0808, 0.7182], ["O", 0.0271, 0.5154, 0.9642], ["O", 0.6853, 0.398, 0.9648], ["O", 0.4913, 0.8827, 0.8534], ["O", 0.9805, 0.2149, 0.6901], ["Si", 0.4349, 0.11, 0.9357], ["O", 0.8286, 0.1463, 0.7402], ["O", 0.6391, 0.0563, 0.8094], ["Si", 0.2658, 0.6192, 0.7906], ["O", 0.1332, 0.8854, 0.7821], ["O", 0.6809, 0.8512, 0.9652], ["Si", 0.1608, 0.2806, 0.9272], ["O", 0.7994, 0.0408, 0.922], ["O", 0.0503, 0.826, 0.6881], ["O", 0.6807, 0.9473, 0.6999], ["O", 0.4247, 0.763, 0.7982], ["Si", 0.9106, 0.5182, 0.7288], ["Si", 0.9762, 0.7267, 0.8693], ["Sc", 0.728, 0.4807, 0.7836], ["O", 0.8253, 0.7378, 0.8709], ["O", 0.1505, 0.6668, 0.8024], ["Sc", 0.8572, 0.3389, 0.6697], ["O", 0.1881, 0.3167, 0.963], ["O", 0.7846, 0.2927, 0.9143], ["O", 0.4638, 0.5092, 0.6451], ["O", 0.8331, 0.4206, 0.757], ["Si", 0.2244, 0.5237, 0.8902], ["O", 0.6412, 0.3193, 0.6465], ["O", 0.5082, 0.4958, 0.9633], ["Si", 0.854, 0.209, 0.9304], ["O", 0.0079, 0.6823, 0.742], ["O", 0.2838, 0.9976, 0.9201], ["Si", 0.673, 0.8155, 0.6813], ["O", 0.7286, 0.1586, 0.863], ["O", 0.2748, 0.4218, 0.9084], ["O", 0.9682, 0.0095, 0.965], ["O", 0.9594, 0.981, 0.8327], ["O", 0.0966, 0.4484, 0.8652], ["O", 0.8428, 0.6648, 0.6458], ["Si", 0.3971, 0.9897, 0.7103], ["Si", 0.1136, 0.9645, 0.7101], ["O", 0.8327, 0.197, 0.9661], ["Si", 0.0984, 0.3626, 0.8351], ["Si", 0.8856, 0.7038, 0.6803], ["Si", 0.7276, 0.7116, 0.901], ["O", 0.4464, 0.1221, 0.688], ["O", 0.3394, 0.1481, 0.965], ["Si", 0.1733, 0.8219, 0.811], ["O", 0.9855, 0.4278, 0.7136], ["O", 0.8276, 0.181, 0.643], ["Si", 0.7666, 0.1964, 0.8281], ["O", 0.2021, 0.0607, 0.8654], ["O", 0.64, 0.3403, 0.8721], ["O", 0.3009, 0.4555, 0.7034], ["O", 0.1323, 0.1241, 0.9159], ["O", 0.8477, 0.5501, 0.6972], ["O", 0.3331, 0.6869, 0.6437], ["O", 0.9075, 0.5528, 0.8675], ["Si", 0.4878, 0.2564, 0.6669], ["O", 0.6134, 0.7449, 0.8354], ["O", 0.5316, 0.6686, 0.6918], ["Si", 0.9886, 0.8018, 0.7605], ["Si", 0.9739, 0.271, 0.724], ["O", 0.6697, 0.8386, 0.6458], ["Si", 0.4425, 0.503, 0.6814], ["Si", 0.3386, 0.8332, 0.6561], ["O", 0.0044, 0.9294, 0.7384], ["Si", 0.7562, 0.4517, 0.8485], ["O", 0.6672, 0.553, 0.9155], ["O", 0.1662, 0.792, 0.9627], ["O", 0.1482, 0.1112, 0.6926], ["Si", 0.1282, 0.1019, 0.8376], ["O", 0.9359, 0.2547, 0.8215], ["O", 0.4821, 0.976, 0.6426], ["Sc", 0.338, 0.1144, 0.7787], ["O", 0.3518, 0.8428, 0.6915], ["O", 0.8389, 0.8165, 0.9259], ["O", 0.3532, 0.1898, 0.6433], ["O", 0.3633, 0.2276, 0.7425], ["Si", 0.4844, 0.9108, 0.8183], ["O", 0.7607, 0.346, 0.8219], ["O", 0.4957, 0.3854, 0.6875], ["O", 0.4911, 0.2815, 0.9248], ["Si", 0.523, 0.7527, 0.8629], ["O", 0.3891, 0.4677, 0.7611], ["O", 0.5139, 0.3187, 0.7876], ["O", 0.212, 0.4727, 0.8102]]}, "structure_after_r2scan": {"lattice_angstrom": [[9.228, 5.328, 0.0], [-9.228, 5.328, 0.0], [0.0, 0.0, 45.067]], "sites_fractional": [["Si", 0.0002, 0.4991, 0.6084], ["Si", 0.1694, 0.8337, 0.6071], ["Si", 0.9974, 0.0027, 0.6087], ["Si", 0.1627, 0.3269, 0.6091], ["Si", 0.3304, 0.6659, 0.607], ["Si", 0.3351, 0.1683, 0.607], ["Si", 0.4923, 0.5014, 0.6092], ["Si", 0.6667, 0.8337, 0.6092], ["Si", 0.4988, 0.9969, 0.6063], ["Si", 0.6605, 0.3305, 0.6084], ["Si", 0.8338, 0.664, 0.6095], ["Si", 0.8312, 0.1679, 0.6076], ["C", 0.1646, 0.6658, 0.5932], ["C", 0.3337, 0.0017, 0.5931], ["C", 0.1661, 0.1645, 0.5942], ["C", 0.3269, 0.4971, 0.5947], ["C", 0.5007, 0.8307, 0.5935], ["C", 0.4992, 0.3376, 0.5943], ["C", 0.6656, 0.6653, 0.5961], ["C", 0.831, 0.9995, 0.5944], ["C", 0.6633, 0.1664, 0.594], ["C", 0.8301, 0.497, 0.595], ["C", 0.9993, 0.8341, 0.596], ["C", 0.0007, 0.3324, 0.5941], ["Si", 0.1661, 0.6661, 0.552], ["Si", 0.3333, 0.0004, 0.5518], ["Si", 0.1663, 0.1661, 0.5523], ["Si", 0.3315, 0.4991, 0.5525], ["Si", 0.5006, 0.8328, 0.5521], ["Si", 0.5004, 0.3347, 0.5524], ["Si", 0.6663, 0.6661, 0.5531], ["Si", 0.8327, 0.9997, 0.5525], ["Si", 0.666, 0.1667, 0.5522], ["Si", 0.8323, 0.499, 0.5528], ["Si", 0.9998, 0.8336, 0.5529], ["Si", 0.0008, 0.3334, 0.5525], ["C", 0.1667, 0.5, 0.5384], ["C", 0.3333, 0.8333, 0.5384], ["C", 0.1667, 1.0, 0.5384], ["C", 0.3333, 0.3333, 0.5384], ["C", 0.5, 0.6667, 0.5384], ["C", 0.5, 0.1667, 0.5384], ["C", 0.6667, 0.5, 0.5384], ["C", 0.8333, 0.8333, 0.5384], ["C", 0.6667, 1.0, 0.5384], ["C", 0.8333, 0.3333, 0.5384], ["C", 0.0, 0.6667, 0.5384], ["C", 0.0, 0.1667, 0.5384], ["Si", 0.1667, 0.5, 0.4963], ["Si", 0.3333, 0.8333, 0.4963], ["Si", 0.1667, 1.0, 0.4963], ["Si", 0.3333, 0.3333, 0.4963], ["Si", 0.5, 0.6667, 0.4963], ["Si", 0.5, 0.1667, 0.4963], ["Si", 0.6667, 0.5, 0.4963], ["Si", 0.8333, 0.8333, 0.4963], ["Si", 0.6667, 1.0, 0.4963], ["Si", 0.8333, 0.3333, 0.4963], ["Si", 0.0, 0.6667, 0.4963], ["Si", 0.0, 0.1667, 0.4963], ["C", 0.1667, 0.6667, 0.4823], ["C", 0.3333, 0.0, 0.4823], ["C", 0.1667, 0.1667, 0.4823], ["C", 0.3333, 0.5, 0.4823], ["C", 0.5, 0.8333, 0.4823], ["C", 0.5, 0.3333, 0.4823], ["C", 0.6667, 0.6667, 0.4823], ["C", 0.8333, 0.0, 0.4823], ["C", 0.6667, 0.1667, 0.4823], ["C", 0.8333, 0.5, 0.4823], ["C", 0.0, 0.8333, 0.4823], ["C", 0.0, 0.3333, 0.4823], ["Si", 0.1667, 0.6667, 0.4405], ["Si", 0.3333, 0.0, 0.4405], ["Si", 0.1667, 0.1667, 0.4405], ["Si", 0.3333, 0.5, 0.4405], ["Si", 0.5, 0.8333, 0.4405], ["Si", 0.5, 0.3333, 0.4405], ["Si", 0.6667, 0.6667, 0.4405], ["Si", 0.8333, 0.0, 0.4405], ["Si", 0.6667, 0.1667, 0.4405], ["Si", 0.8333, 0.5, 0.4405], ["Si", 0.0, 0.8333, 0.4405], ["Si", 0.0, 0.3333, 0.4405], ["C", 1.0, 0.5, 0.4266], ["C", 0.1667, 0.8333, 0.4266], ["C", 0.0, 0.0, 0.4266], ["C", 0.1667, 0.3333, 0.4266], ["C", 0.3333, 0.6667, 0.4266], ["C", 0.3333, 0.1667, 0.4266], ["C", 0.5, 0.5, 0.4266], ["C", 0.6667, 0.8333, 0.4266], ["C", 0.5, 1.0, 0.4266], ["C", 0.6667, 0.3333, 0.4266], ["C", 0.8333, 0.6667, 0.4266], ["C", 0.8333, 0.1667, 0.4266], ["Si", 1.0, 0.5, 0.3846], ["Si", 0.1667, 0.8333, 0.3846], ["Si", 0.0, 0.0, 0.3846], ["Si", 0.1667, 0.3333, 0.3846], ["Si", 0.3333, 0.6667, 0.3846], ["Si", 0.3333, 0.1667, 0.3846], ["Si", 0.5, 0.5, 0.3846], ["Si", 0.6667, 0.8333, 0.3846], ["Si", 0.5, 1.0, 0.3846], ["Si", 0.6667, 0.3333, 0.3846], ["Si", 0.8333, 0.6667, 0.3846], ["Si", 0.8333, 0.1667, 0.3846], ["C", 0.1667, 0.6667, 0.3706], ["C", 0.3333, 0.0, 0.3706], ["C", 0.1667, 0.1667, 0.3706], ["C", 0.3333, 0.5, 0.3706], ["C", 0.5, 0.8333, 0.3706], ["C", 0.5, 0.3333, 0.3706], ["C", 0.6667, 0.6667, 0.3706], ["C", 0.8333, 0.0, 0.3706], ["C", 0.6667, 0.1667, 0.3706], ["C", 0.8333, 0.5, 0.3706], ["C", 0.0, 0.8333, 0.3706], ["C", 0.0, 0.3333, 0.3706], ["H", 0.1667, 0.6667, 0.3469], ["H", 0.3333, 0.0, 0.3469], ["H", 0.1667, 0.1667, 0.3469], ["H", 0.3333, 0.5, 0.3469], ["H", 0.5, 0.8333, 0.3469], ["H", 0.5, 0.3333, 0.3469], ["H", 0.6667, 0.6667, 0.3469], ["H", 0.8333, 0.0, 0.3469], ["H", 0.6667, 0.1667, 0.3469], ["H", 0.8333, 0.5, 0.3469], ["H", 0.0, 0.8333, 0.3469], ["H", 0.0, 0.3333, 0.3469], ["Si", 0.0077, 0.5009, 0.0001], ["Si", 0.1702, 0.8266, 0.9983], ["Si", 0.996, 0.004, 0.0001], ["Si", 0.1717, 0.329, 0.9982], ["Si", 0.3345, 0.6664, 0.0002], ["Si", 0.3327, 0.1595, 0.9994], ["Si", 0.499, 0.4953, 0.9991], ["Si", 0.668, 0.8386, 0.0007], ["Si", 0.4996, 0.0077, 0.9976], ["Si", 0.6679, 0.3416, 0.9995], ["Si", 0.835, 0.6669, 0.007], ["Si", 0.8334, 0.1727, 0.001], ["C", 0.1688, 0.6655, 0.0152], ["C", 0.331, 0.9942, 0.014], ["C", 0.1669, 0.1635, 0.0136], ["C", 0.3356, 0.4993, 0.0129], ["C", 0.5006, 0.8371, 0.0125], ["C", 0.4989, 0.3318, 0.0141], ["C", 0.6664, 0.6667, 0.0133], ["C", 0.8321, 0.0037, 0.0151], ["C", 0.6663, 0.1723, 0.0133], ["C", 0.839, 0.5015, 0.0141], ["C", 0.0031, 0.8356, 0.0118], ["C", 0.0055, 0.3341, 0.0134], ["Si", 0.1676, 0.6667, 0.0562], ["Si", 0.333, 0.9982, 0.0554], ["Si", 0.1666, 0.1664, 0.0554], ["Si", 0.3331, 0.499, 0.0552], ["Si", 0.4997, 0.8349, 0.0551], ["Si", 0.499, 0.3321, 0.0556], ["Si", 0.6658, 0.6662, 0.0564], ["Si", 0.833, 0.0015, 0.0562], ["Si", 0.6654, 0.1673, 0.0554], ["Si", 0.8344, 0.4995, 0.0566], ["Si", 0.0016, 0.8344, 0.056], ["Si", 0.002, 0.3337, 0.0555], ["C", 0.1667, 0.5, 0.0697], ["C", 0.3333, 0.8333, 0.0697], ["C", 0.1667, 1.0, 0.0697], ["C", 0.3333, 0.3333, 0.0697], ["C", 0.5, 0.6667, 0.0697], ["C", 0.5, 0.1667, 0.0697], ["C", 0.6667, 0.5, 0.0697], ["C", 0.8333, 0.8333, 0.0697], ["C", 0.6667, 1.0, 0.0697], ["C", 0.8333, 0.3333, 0.0697], ["C", 0.0, 0.6667, 0.0697], ["C", 0.0, 0.1667, 0.0697], ["Si", 0.1667, 0.5, 0.1117], ["Si", 0.3333, 0.8333, 0.1117], ["Si", 0.1667, 1.0, 0.1117], ["Si", 0.3333, 0.3333, 0.1117], ["Si", 0.5, 0.6667, 0.1117], ["Si", 0.5, 0.1667, 0.1117], ["Si", 0.6667, 0.5, 0.1117], ["Si", 0.8333, 0.8333, 0.1117], ["Si", 0.6667, 1.0, 0.1117], ["Si", 0.8333, 0.3333, 0.1117], ["Si", 0.0, 0.6667, 0.1117], ["Si", 0.0, 0.1667, 0.1117], ["C", 0.1667, 0.6667, 0.1257], ["C", 0.3333, 0.0, 0.1257], ["C", 0.1667, 0.1667, 0.1257], ["C", 0.3333, 0.5, 0.1257], ["C", 0.5, 0.8333, 0.1257], ["C", 0.5, 0.3333, 0.1257], ["C", 0.6667, 0.6667, 0.1257], ["C", 0.8333, 0.0, 0.1257], ["C", 0.6667, 0.1667, 0.1257], ["C", 0.8333, 0.5, 0.1257], ["C", 0.0, 0.8333, 0.1257], ["C", 0.0, 0.3333, 0.1257], ["Si", 0.1667, 0.6667, 0.1676], ["Si", 0.3333, 0.0, 0.1676], ["Si", 0.1667, 0.1667, 0.1676], ["Si", 0.3333, 0.5, 0.1676], ["Si", 0.5, 0.8333, 0.1676], ["Si", 0.5, 0.3333, 0.1676], ["Si", 0.6667, 0.6667, 0.1676], ["Si", 0.8333, 0.0, 0.1676], ["Si", 0.6667, 0.1667, 0.1676], ["Si", 0.8333, 0.5, 0.1676], ["Si", 0.0, 0.8333, 0.1676], ["Si", 0.0, 0.3333, 0.1676], ["C", 1.0, 0.5, 0.1815], ["C", 0.1667, 0.8333, 0.1815], ["C", 0.0, 0.0, 0.1815], ["C", 0.1667, 0.3333, 0.1815], ["C", 0.3333, 0.6667, 0.1815], ["C", 0.3333, 0.1667, 0.1815], ["C", 0.5, 0.5, 0.1815], ["C", 0.6667, 0.8333, 0.1815], ["C", 0.5, 1.0, 0.1815], ["C", 0.6667, 0.3333, 0.1815], ["C", 0.8333, 0.6667, 0.1815], ["C", 0.8333, 0.1667, 0.1815], ["Si", 1.0, 0.5, 0.2235], ["Si", 0.1667, 0.8333, 0.2235], ["Si", 0.0, 0.0, 0.2235], ["Si", 0.1667, 0.3333, 0.2235], ["Si", 0.3333, 0.6667, 0.2235], ["Si", 0.3333, 0.1667, 0.2235], ["Si", 0.5, 0.5, 0.2235], ["Si", 0.6667, 0.8333, 0.2235], ["Si", 0.5, 1.0, 0.2235], ["Si", 0.6667, 0.3333, 0.2235], ["Si", 0.8333, 0.6667, 0.2235], ["Si", 0.8333, 0.1667, 0.2235], ["C", 0.1667, 0.6667, 0.2375], ["C", 0.3333, 0.0, 0.2375], ["C", 0.1667, 0.1667, 0.2375], ["C", 0.3333, 0.5, 0.2375], ["C", 0.5, 0.8333, 0.2375], ["C", 0.5, 0.3333, 0.2375], ["C", 0.6667, 0.6667, 0.2375], ["C", 0.8333, 0.0, 0.2375], ["C", 0.6667, 0.1667, 0.2375], ["C", 0.8333, 0.5, 0.2375], ["C", 0.0, 0.8333, 0.2375], ["C", 0.0, 0.3333, 0.2375], ["H", 0.1667, 0.6667, 0.2612], ["H", 0.3333, 0.0, 0.2612], ["H", 0.1667, 0.1667, 0.2612], ["H", 0.3333, 0.5, 0.2612], ["H", 0.5, 0.8333, 0.2612], ["H", 0.5, 0.3333, 0.2612], ["H", 0.6667, 0.6667, 0.2612], ["H", 0.8333, 0.0, 0.2612], ["H", 0.6667, 0.1667, 0.2612], ["H", 0.8333, 0.5, 0.2612], ["H", 0.0, 0.8333, 0.2612], ["H", 0.0, 0.3333, 0.2612], ["Si", 0.1727, 0.6483, 0.9483], ["Si", 0.6591, 0.2073, 0.889], ["O", 0.2542, 0.9624, 0.7269], ["O", 0.8009, 0.7798, 0.6911], ["Si", 0.8216, 0.9299, 0.9438], ["Si", 0.269, 0.4552, 0.7391], ["O", 0.3463, 0.9374, 0.8148], ["O", 0.639, 0.493, 0.7465], ["O", 0.4984, 0.0341, 0.9621], ["Si", 0.4792, 0.3751, 0.7563], ["O", 0.3591, 0.6164, 0.8691], ["Si", 0.5858, 0.426, 0.941], ["O", 0.728, 0.5492, 0.8278], ["O", 0.1825, 0.6146, 0.9136], ["O", 0.0611, 0.8222, 0.8967], ["O", 0.2485, 0.583, 0.7554], ["O", 0.2215, 0.1246, 0.8083], ["O", 0.3165, 0.66, 0.9641], ["Si", 0.0725, 0.1598, 0.6678], ["O", 0.5311, 0.0829, 0.9075], ["Sc", 0.8014, 0.7742, 0.8236], ["O", 0.8519, 0.7191, 0.7822], ["O", 0.0204, 0.2897, 0.9212], ["O", 0.1149, 0.3057, 0.7439], ["O", 0.1494, 0.2484, 0.8485], ["O", 0.7169, 0.2132, 0.6989], ["O", 0.0594, 0.7838, 0.8383], ["O", 0.1991, 0.836, 0.6428], ["O", 0.9948, 0.022, 0.6452], ["Si", 0.1701, 0.0019, 0.8991], ["O", 0.1598, 0.3016, 0.646], ["O", 0.6076, 0.7506, 0.8937], ["O", 0.9973, 0.497, 0.6439], ["O", 0.5267, 0.0132, 0.7337], ["Si", 0.6886, 0.0766, 0.7179], ["O", 0.0271, 0.5129, 0.9638], ["O", 0.6854, 0.3926, 0.9645], ["O", 0.4925, 0.877, 0.8539], ["O", 0.9826, 0.2094, 0.6901], ["Si", 0.4337, 0.1045, 0.9359], ["O", 0.8306, 0.1398, 0.7399], ["O", 0.6377, 0.0488, 0.8097], ["Si", 0.2643, 0.6109, 0.7912], ["O", 0.1339, 0.8772, 0.7823], ["O", 0.6794, 0.8478, 0.9649], ["Si", 0.162, 0.2764, 0.9271], ["O", 0.8009, 0.0354, 0.9214], ["O", 0.0506, 0.82, 0.688], ["O", 0.6826, 0.9443, 0.6991], ["O", 0.4231, 0.7557, 0.7988], ["Si", 0.9125, 0.5121, 0.7287], ["Si", 0.9738, 0.7192, 0.8696], ["Sc", 0.7284, 0.4716, 0.7836], ["O", 0.8234, 0.7307, 0.8711], ["O", 0.1489, 0.6589, 0.8027], ["Sc", 0.8613, 0.3353, 0.6695], ["O", 0.1887, 0.3132, 0.9628], ["O", 0.7864, 0.2878, 0.9139], ["O", 0.4628, 0.505, 0.6448], ["O", 0.8355, 0.4142, 0.7569], ["Si", 0.223, 0.5185, 0.8901], ["O", 0.6409, 0.3157, 0.6463], ["O", 0.5095, 0.4924, 0.9629], ["Si", 0.8545, 0.2031, 0.9302], ["O", 0.0113, 0.6761, 0.7419], ["O", 0.2847, 0.9918, 0.9195], ["Si", 0.6739, 0.8113, 0.6809], ["O", 0.7284, 0.1508, 0.8633], ["O", 0.2753, 0.418, 0.9082], ["O", 0.9674, 0.0045, 0.9645], ["O", 0.9586, 0.9721, 0.8326], ["O", 0.0943, 0.4404, 0.8654], ["O", 0.8433, 0.6596, 0.6457], ["Si", 0.3992, 0.9865, 0.7103], ["Si", 0.1138, 0.9581, 0.7101], ["O", 0.8311, 0.1919, 0.9657], ["Si", 0.0967, 0.3536, 0.8355], ["Si", 0.8857, 0.6979, 0.6802], ["Si", 0.7253, 0.7035, 0.9011], ["O", 0.4485, 0.1192, 0.6881], ["O", 0.3378, 0.1427, 0.9646], ["Si", 0.172, 0.8138, 0.8115], ["O", 0.9888, 0.423, 0.7135], ["O", 0.8294, 0.1784, 0.6429], ["Si", 0.7661, 0.1884, 0.8285], ["O", 0.2022, 0.0513, 0.865], ["O", 0.6373, 0.3308, 0.8719], ["O", 0.3018, 0.4525, 0.7034], ["O", 0.1344, 0.1205, 0.9154], ["O", 0.8494, 0.5451, 0.6972], ["O", 0.3334, 0.6852, 0.6434], ["O", 0.9053, 0.5454, 0.8679], ["Si", 0.4883, 0.2525, 0.6667], ["O", 0.612, 0.7365, 0.8357], ["O", 0.5316, 0.6651, 0.6912], ["Si", 0.9894, 0.7934, 0.7606], ["Si", 0.976, 0.2656, 0.7239], ["O", 0.6716, 0.8353, 0.6455], ["Si", 0.4425, 0.499, 0.6811], ["Si", 0.3388, 0.831, 0.656], ["O", 0.0048, 0.9212, 0.7385], ["Si", 0.7549, 0.4438, 0.8486], ["O", 0.6679, 0.5448, 0.9151], ["O", 0.1644, 0.7894, 0.9623], ["O", 0.1484, 0.1038, 0.6923], ["Si", 0.1267, 0.0937, 0.8376], ["O", 0.935, 0.2458, 0.8215], ["O", 0.4817, 0.9736, 0.6424], ["Sc", 0.3329, 0.106, 0.7781], ["O", 0.3518, 0.8399, 0.6913], ["O", 0.8362, 0.8092, 0.9259], ["O", 0.3537, 0.1857, 0.6432], ["O", 0.3616, 0.2223, 0.7424], ["Si", 0.4831, 0.9035, 0.8189], ["O", 0.7613, 0.3387, 0.8222], ["O", 0.4957, 0.3816, 0.6872], ["O", 0.4895, 0.2761, 0.9247], ["Si", 0.5213, 0.7446, 0.863], ["O", 0.3937, 0.4648, 0.7604], ["O", 0.5133, 0.3102, 0.7873], ["O", 0.2096, 0.4633, 0.8105]]}, "definitions": "The barrier for holes is the channel's valence edge less the insulator's, and that for electrons is the insulator's conduction edge less the channel's. By our own rule, the glass's valence edge passes over one filled level for every 20 anions, which in oxides usually puts it 0.2 to 0.7 eV under the highest, and with nitrogen can put it further. Its conduction edge passes over up to as many empty levels that are spread over fewer than ten atoms.", "run_times": ["r²SCAN and HSE06 on the channel's crystal (8 atoms): 8 s on 16 vCPUs (Intel Xeon).", "melt, quench and vibrations of the glass with PET-MAD, 6 runs (115 atoms): 929 to 3,135 s each on 4 vCPUs (AMD EPYC, Intel Xeon).", "r²SCAN relaxation of the glass in the DFT code, 6 runs (115 atoms): 183 to 496 s each on 16 vCPUs (AMD EPYC, Intel Xeon).", "levels of the glass in the DFT code, once with HSE06 and twice with dielectric-dependent PBE0, 6 runs (115 atoms): 244 to 432 s each on 16 vCPUs (AMD EPYC, Intel Xeon).", "melt and quench of the insulator on the channel with PET-MAD, 10 runs (289 atoms): 1,184 to 4,136 s each on 16 vCPUs (AMD EPYC, Intel Xeon).", "r²SCAN relaxation of the stack in the DFT code, 10 runs (385 atoms): 173 to 745 s each on 16 vCPUs (AMD EPYC, Intel Xeon)."]}